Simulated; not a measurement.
{"material": "amorphous SiO₂/largely crystalline HfO₂ with an oxide layer of 75% Ba and 25% Y", "family": "dipole layers between amorphous silica and largely crystalline hafnia", "design": {"dopant": "Ba", "codopant": "Y", "share": 25}, "added_cations_1e14_per_cm2": {"Ba": 5.44, "Y": 1.81}, "method": "Learned potentials made this structure. NEP89 quenched the two films, and PET-MAD relaxed them, and then, with every mass set to 25 u, melted the middle of the stack at 5000 K, held it at 3200 K for 4.5 ps, cooled it to 1400 K in 9 ps and then to 100 K, and relaxed it. r²SCAN at 500 eV (PAW, Γ point, dipole correction) then relaxed it for up to 12 steps, towards 0.12 eV/Å. Atoms tagged 0 stayed where the potentials put them, and those tagged 2 moved as one body. The undoped stacks' and crystalline oxides' values were calculated beforehand in the DFT code, with the same PAW files. A threshold shift is the vacuum step of a blank, which is the same stack with a layer of HfO₂, less this stack's.", "check_against_measurements": "This method missed its check: for six elements, differences between mean shifts were 0.32 V off, where 0.25 was allowed and predicting no change gives 0.44. That supports a large change's direction, and not its size. The other quantities are unchecked. No measured shift was compared for Ba. Measured with Y alone, in other stacks: −0.14 V for 0.1 nm of its oxide, and −0.22 V for 0.7 nm (Zheng et al., IEEE Transactions on Electron Devices, 2022).", "limits": "There is no silicon channel, gate metal or fixed charge, and the layer was put at the interface by hand. The potentials have no explicit long-range electrostatics. PET-MAD's energies favour large dipoles more than r²SCAN's do, so it probably exaggerates differences between layers. The slab's free faces can set its gap. The melt's height is fixed by an assumed volume for each oxide, which the added thickness mostly repeats.", "note": "This is one small glass. Its step scatters from glass to glass by 0.6 to 1.2 V, depending on the layer, so only the mean of many is a prediction. A state's shares are as the DFT code divides it among the atoms, and another division would give other shares.", "zero_of_the_shifts": "The blank only adds HfO₂ to HfO₂, which should shift nothing, yet its vacuum step lies 0.26 ± 0.05 V from that of the stack with no layer, for an unknown cause. So the zero of these shifts is unsure by about that much, and those from the blank were mostly more negative than the measured ones.", "threshold_shift_of_all_cells_V": {"mean": -1.22, "standard_error": 0.086, "cells": 128, "mean_from_the_stack_with_no_layer": -0.955}, "r2SCAN": {"vacuum_step_hafnia_less_silica_eV": -0.589, "slab_gap_eV": 4.126, "highest_filled_state_shares": {"O": 0.94, "Si": 0.0, "Hf": 0.05, "Ba": 0.01, "Y": 0.0}, "lowest_empty_state_shares": {"O": 0.64, "Si": 0.14, "Hf": 0.05, "Ba": 0.14, "Y": 0.04}, "threshold_shift_V": -0.295, "largest_force_left_eV_per_angstrom": 0.257, "dopants": {"Ba": {"effective_coordination_number": 5.7, "oxygen_bond_angstrom": 2.72, "share_of_its_oxygens_on_Si": 0.33, "share_of_its_oxygens_on_Hf": 0.67}, "Y": {"effective_coordination_number": 5.51, "oxygen_bond_angstrom": 2.278, "share_of_its_oxygens_on_Si": 0.5, "share_of_its_oxygens_on_Hf": 0.5}}, "Si_O_Si_bridges": 45, "oxygens_on_one_Si": 6, "O_O_bonds": 0}, "structure_from_the_learned_potentials": {"cell_angstrom": [10.5, 10.5, 29.0], "elements": "O Si O O O O Si O O O Si O O Si O O Si Si Si O O Si O O O Si Si O Si O O O Si O O Si Si O O Si O Si O Si O O O O Si Si O O Si O O Si O O Si O O O O O O O Si O O O Si O O O Hf O O O O O Hf O O Hf O O Hf O O O Hf O O O Hf O O O Hf O Hf O O O O O O O O O O O Hf O O Hf Hf Hf O O Hf O O Hf Hf Hf Hf Hf Hf Hf O O O Hf Hf Hf O O O O O O Hf O Ba Ba O O O Ba Ba Y Ba O O Ba O O O Y O", "tags": "01001000101100110111010010110011010010011000100000010010000101110110111111221222111211221221211221211122211212222211212222212122211111112111121211111111111111111", "positions_angstrom": [[7.891, 5.193, 6.163], [9.304, 1.905, 10.524], [6.822, 0.282, 7.893], [1.609, 0.13, 7.843], [2.24, 1.264, 9.897], [0.536, 1.276, 5.722], [8.693, 3.921, 6.827], [8.406, 7.182, 7.864], [3.397, 9.955, 11.716], [0.491, 7.145, 7.757], [8.682, 4.702, 9.92], [7.875, 1.838, 9.704], [2.058, 3.404, 5.213], [9.74, 7.282, 8.803], [9.614, 6.026, 9.866], [7.109, 8.914, 9.736], [4.563, 2.6, 8.102], [2.663, 8.584, 11.247], [3.929, 6.022, 11.751], [7.344, 5.001, 10.751], [5.439, 8.671, 7.596], [10.211, 8.16, 11.493], [3.94, 5.146, 5.074], [1.858, 6.798, 5.484], [1.832, 5.515, 9.414], [4.308, 0.776, 5.773], [6.815, 5.728, 12.155], [1.142, 8.959, 11.832], [6.03, 9.64, 8.747], [7.02, 7.79, 5.69], [6.198, 9.931, 11.97], [4.472, 1.627, 11.637], [7.302, 1.797, 8.159], [10.035, 8.438, 9.87], [4.41, 7.724, 5.328], [0.564, 7.515, 6.16], [7.214, 8.739, 11.334], [9.622, 7.086, 5.532], [4.414, 2.258, 5.024], [3.166, 2.278, 10.766], [9.469, 1.204, 11.915], [1.221, 1.483, 8.646], [6.127, 2.892, 8.199], [3.434, 6.524, 5.81], [5.238, 5.314, 12.408], [3.928, 3.719, 7.147], [5.436, 10.142, 5.416], [4.317, 1.161, 7.365], [8.194, 6.815, 6.284], [3.628, 3.622, 5.558], [8.135, 2.38, 6.875], [3.614, 7.602, 12.156], [0.884, 2.815, 6.142], [3.536, 6.479, 7.42], [10.255, 1.507, 9.261], [1.424, 10.497, 6.222], [8.848, 4.271, 8.388], [2.868, 0.084, 5.485], [5.616, 8.594, 5.979], [9.565, 3.585, 10.751], [0.703, 9.109, 5.903], [6.648, 7.325, 11.781], [2.14, 2.975, 11.755], [4.947, 10.327, 9.711], [10.112, 3.799, 6.054], [3.977, 2.992, 9.559], [3.043, 6.488, 9.036], [1.507, 2.741, 7.658], [4.212, 6.034, 10.125], [8.738, 8.845, 11.979], [4.823, 0.084, 11.3], [2.677, 8.03, 9.712], [7.246, 9.312, 16.216], [8.537, 9.072, 18.58], [10.138, 0.76, 22.446], [8.39, 10.143, 22.159], [2.879, 8.81, 20.172], [6.638, 9.821, 23.971], [8.389, 7.42, 21.967], [8.386, 2.17, 21.96], [9.909, 5.376, 17.645], [7.36, 2.22, 15.035], [9.839, 4.115, 16.18], [4.887, 8.674, 23.548], [1.264, 5.287, 18.435], [5.038, 0.944, 17.998], [1.387, 8.676, 23.552], [1.386, 4.897, 22.162], [3.134, 1.05, 20.338], [4.887, 10.144, 22.157], [8.387, 3.421, 23.546], [6.623, 3.209, 19.828], [8.388, 4.895, 22.16], [3.317, 5.055, 15.99], [8.191, 7.535, 19.829], [3.139, 2.128, 23.916], [3.142, 7.38, 23.924], [6.985, 4.062, 16.945], [6.638, 6.009, 22.451], [4.007, 3.583, 18.813], [8.314, 1.959, 19.785], [6.344, 8.543, 19.581], [4.885, 4.896, 22.161], [6.634, 7.381, 23.919], [6.636, 2.129, 23.914], [3.198, 6.12, 20.322], [2.786, 7.26, 18.106], [4.884, 7.421, 21.964], [10.2, 0.904, 20.275], [4.885, 2.17, 21.96], [10.134, 2.127, 23.919], [1.387, 10.145, 22.159], [3.137, 0.76, 22.445], [1.384, 7.423, 21.97], [1.773, 0.5, 18.044], [4.482, 7.776, 19.426], [8.389, 8.673, 23.55], [6.65, 9.922, 17.994], [3.136, 9.822, 23.972], [1.384, 2.172, 21.962], [4.886, 3.421, 23.546], [10.139, 9.82, 23.975], [10.135, 7.378, 23.928], [1.48, 7.099, 19.739], [10.137, 6.011, 22.454], [1.52, 10.274, 19.858], [1.386, 3.423, 23.548], [6.639, 0.758, 22.444], [3.136, 6.011, 22.453], [3.264, 10.299, 16.857], [10.059, 6.411, 20.213], [5.169, 6.144, 18.191], [6.641, 0.774, 20.297], [6.62, 4.85, 18.724], [4.928, 1.953, 19.687], [3.333, 5.312, 17.877], [6.636, 4.569, 23.974], [6.79, 6.097, 20.38], [9.778, 0.888, 15.864], [0.528, 8.756, 19.056], [7.911, 1.202, 17.968], [10.137, 4.568, 23.976], [8.569, 2.532, 16.493], [3.135, 4.569, 23.976], [7.336, 6.735, 15.679], [1.438, 0.918, 13.868], [7.604, 5.519, 13.488], [10.49, 6.746, 12.18], [1.788, 9.311, 15.85], [5.027, 3.167, 15.121], [1.344, 3.076, 19.659], [0.975, 4.901, 11.231], [8.02, 0.194, 14.014], [10.11, 7.088, 16.558], [8.122, 6.205, 18.235], [1.768, 6.807, 14.81], [9.23, 3.498, 18.784], [4.684, 8.993, 17.677], [3.506, 1.051, 15.395], [10.21, 9.408, 17.062], [2.641, 5.4, 12.466]]}, "structure_after_r2SCAN": {"cell_angstrom": [10.5, 10.5, 29.0], "elements": "O Si O O O O Si O O O Si O O Si O O Si Si Si O O Si O O O Si Si O Si O O O Si O O Si Si O O Si O Si O Si O O O O Si Si O O Si O O Si O O Si O O O O O O O Si O O O Si O O O Hf O O O O O Hf O O Hf O O Hf O O O Hf O O O Hf O O O Hf O Hf O O O O O O O O O O O Hf O O Hf Hf Hf O O Hf O O Hf Hf Hf Hf Hf Hf Hf O O O Hf Hf Hf O O O O O O Hf O Ba Ba O O O Ba Ba Y Ba O O Ba O O O Y O", "tags": "01001000101100110111010010110011010010011000100000010010000101110110111111221222111211221221211221211122211212222211212222212122211111112111121211111111111111111", "positions_angstrom": [[7.891, 5.193, 6.163], [9.327, 1.944, 10.445], [6.822, 0.282, 7.893], [1.609, 0.13, 7.843], [2.215, 1.28, 9.909], [0.536, 1.276, 5.722], [8.693, 3.921, 6.827], [8.406, 7.182, 7.864], [3.398, 9.976, 11.669], [0.491, 7.145, 7.757], [8.652, 4.732, 9.898], [7.862, 1.832, 9.708], [2.058, 3.404, 5.213], [9.74, 7.282, 8.803], [9.616, 6.038, 9.868], [7.118, 8.929, 9.726], [4.563, 2.6, 8.102], [2.669, 8.613, 11.181], [3.953, 6.045, 11.702], [7.273, 5.062, 10.624], [5.439, 8.671, 7.596], [10.204, 8.248, 11.46], [3.94, 5.146, 5.074], [1.858, 6.798, 5.484], [1.829, 5.538, 9.407], [4.308, 0.776, 5.773], [6.826, 5.769, 12.068], [1.152, 9.024, 11.737], [6.03, 9.64, 8.747], [7.02, 7.79, 5.69], [6.193, 9.985, 11.937], [4.449, 1.662, 11.59], [7.302, 1.797, 8.159], [9.998, 8.474, 9.836], [4.41, 7.724, 5.328], [0.564, 7.515, 6.16], [7.21, 8.789, 11.329], [9.622, 7.086, 5.532], [4.414, 2.258, 5.024], [3.161, 2.326, 10.73], [9.65, 1.184, 11.773], [1.221, 1.483, 8.646], [6.127, 2.892, 8.199], [3.434, 6.524, 5.81], [5.265, 5.359, 12.361], [3.928, 3.719, 7.147], [5.436, 10.142, 5.416], [4.317, 1.161, 7.365], [8.194, 6.815, 6.284], [3.628, 3.622, 5.558], [8.135, 2.38, 6.875], [3.615, 7.629, 12.087], [0.884, 2.815, 6.142], [3.536, 6.479, 7.42], [10.22, 1.567, 9.144], [1.424, 10.497, 6.222], [8.848, 4.271, 8.388], [2.868, 0.084, 5.485], [5.616, 8.594, 5.979], [9.516, 3.607, 10.74], [0.703, 9.109, 5.903], [6.622, 7.388, 11.764], [2.126, 3.058, 11.671], [4.943, 10.346, 9.687], [10.112, 3.799, 6.054], [3.964, 3.023, 9.529], [3.047, 6.498, 9.02], [1.507, 2.741, 7.658], [4.237, 6.058, 10.078], [8.732, 8.91, 11.971], [4.812, 0.121, 11.275], [2.686, 8.052, 9.652], [7.937, 9.896, 15.961], [9.038, 9.823, 18.332], [10.637, 1.474, 21.891], [8.889, 10.858, 21.604], [3.347, 9.527, 19.64], [7.137, 10.536, 23.416], [8.888, 8.134, 21.412], [8.884, 2.885, 21.404], [10.283, 5.983, 17.252], [7.633, 2.815, 14.622], [10.307, 4.772, 15.71], [5.386, 9.388, 22.993], [1.75, 6.092, 17.838], [5.844, 1.824, 17.49], [1.886, 9.39, 22.996], [1.885, 5.612, 21.606], [3.672, 1.812, 19.762], [5.386, 10.859, 21.601], [8.886, 4.136, 22.99], [7.212, 3.926, 19.396], [8.887, 5.609, 21.604], [3.769, 5.649, 15.517], [8.629, 8.182, 19.336], [3.637, 2.843, 23.36], [3.641, 8.094, 23.369], [7.543, 4.686, 16.58], [7.136, 6.723, 21.895], [4.806, 4.448, 18.216], [8.913, 2.698, 19.258], [6.837, 9.286, 19.226], [5.384, 5.611, 21.605], [7.133, 8.095, 23.364], [7.135, 2.844, 23.358], [3.68, 6.845, 19.697], [3.272, 8.129, 17.44], [5.382, 8.136, 21.409], [10.758, 1.649, 19.728], [5.384, 2.885, 21.404], [10.633, 2.842, 23.363], [1.886, 10.86, 21.603], [3.636, 1.474, 21.889], [1.883, 8.138, 21.414], [2.425, 1.186, 17.451], [5.023, 8.499, 18.996], [8.888, 9.388, 22.995], [7.153, 10.67, 17.684], [3.635, 10.536, 23.416], [1.883, 2.887, 21.406], [5.385, 4.136, 22.99], [10.638, 10.534, 23.42], [10.634, 8.092, 23.372], [1.946, 7.886, 19.139], [10.636, 6.726, 21.898], [2.027, 11.027, 19.252], [1.884, 4.138, 22.992], [7.138, 1.472, 21.888], [3.635, 6.726, 21.897], [3.437, 10.353, 16.364], [10.551, 7.144, 19.636], [5.652, 6.998, 17.563], [7.169, 1.462, 19.729], [6.902, 5.51, 18.253], [5.522, 2.688, 19.19], [3.833, 6.146, 17.326], [7.135, 5.284, 23.418], [7.108, 6.815, 19.851], [10.106, 1.5, 15.222], [1.057, 9.519, 18.403], [8.579, 1.888, 17.469], [10.635, 5.283, 23.42], [9.01, 3.153, 15.895], [3.634, 5.284, 23.42], [7.69, 7.171, 15.236], [1.602, 1.082, 13.541], [7.763, 5.573, 13.292], [10.504, 6.846, 12.157], [1.816, 9.662, 15.341], [5.252, 3.361, 15.23], [1.963, 3.853, 19.141], [0.944, 4.95, 11.221], [7.985, 0.669, 13.716], [10.29, 7.667, 16.09], [8.498, 6.819, 17.808], [1.778, 7.055, 14.462], [9.917, 4.216, 18.425], [5.231, 9.783, 17.344], [4.006, 0.991, 14.946], [10.276, 9.948, 16.495], [2.645, 5.433, 12.372]]}, "run_times": ["melt and quench of 2 cells with the learned potential PET-MAD, 64 runs (161 atoms): 1,936 to 6,638 s each on 4 vCPUs (AMD EPYC, Intel Xeon).", "r²SCAN relaxation, 128 runs (161 atoms): 107 to 960 s each on 16 vCPUs (AMD EPYC, Intel Xeon).", "HSE06 single point, 4 runs (161 atoms): 423 to 945 s each on 16 vCPUs (AMD EPYC, Intel Xeon)."]}